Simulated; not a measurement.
{"formula": "TlCu2ZrCl8", "space_group": "P-1", "property": "refractive index and optical absorption", "method": {"name": "r²SCAN+rVV10 by independent particles, moved to HSE06's gap, without excitons, local fields, phonons or spin–orbit coupling", "program": "dft", "known_error": "We have no test on magnets, and in our tests on 54 other crystals with direct gaps over 1.2 eV, it missed the refractive index measured below the gap by 3% on average."}, "notes": ["The onsets share the error of HSE06's gap. In our tests on 44 magnetic insulators of 3d metals, HSE06 missed the measured gap, mostly an edge of absorption, by 0.7 eV on average, and was usually too wide.", "The remaining notes are on the crystal's structure and ground state.", "r²SCAN binds monovalent Cu in halides too weakly against divalent Cu and the metal, by 0.3 to 0.5 eV for each Cu atom in our tests against measurement. So it makes the real CuCl, CuBr and CuI unstable, and halides with less Cu too stable.", "Without a U, the gap in r²SCAN+rVV10 of a compound with moments on an open d shell can be several times too narrow.", "r²SCAN+rVV10 can choose the wrong magnetic order, or give one to a crystal that really has none."], "caution": "Some of these results are doubtful; see the notes after them.", "values": {"refractive_index_at_long_wavelengths": 2.2, "electronic_permittivity": 4.85, "refractive_index_at_589_nm": 1.92, "refractive_index_at_589_nm_by_polarisation": {"at 34° from b": 1.78, "at 49° from c": 1.92, "at 16° from a": 2.04}, "birefringence_at_long_wavelengths": 0.469, "birefringence_at_589_nm": 0.268, "abbe_number": null, "onset_of_direct_absorption_at_1_per_μm_eV": 1.04, "onset_above_band_gap_eV": 0.07, "onset_of_direct_absorption_at_10_per_μm_eV": 1.06, "direct_absorption_at_589_nm_per_μm": 1.4, "efficiency_of_an_ideal_solar_cell_0.5_μm_thick_by_direct_absorption_percent": 23.5}, "structure": {"cell": {"a": 6.075, "b": 6.469, "c": 8.334, "alpha": 73.28, "beta": 79.83, "gamma": 83.29}, "sites": [["Tl", "1a", 0, 0, 0], ["Cu", "2i", 0.4779, 0.5268, 0.8184], ["Zr", "1g", 0, 0.5, 0.5], ["Cl", "2i", 0.0893, 0.5205, 0.7783], ["Cl", "2i", 0.1565, 0.8452, 0.3565], ["Cl", "2i", 0.3704, 0.2994, 0.446], ["Cl", "2i", 0.5098, 0.7669, 0.9656]], "relaxed_in": "r²SCAN+rVV10", "starting_structure": "a calculated one from the Alexandria database"}, "ground_state": {"method": "r²SCAN+rVV10", "program": "dft", "energy_above_hull_meV_per_atom": 37, "magnetic_order": "antiferromagnetic"}, "notes_on_the_results": {"notes": ["Every transition is moved up by 0.57 eV, which makes the least direct gap 1.04 eV, as in HSE06. The band gap in HSE06 is 0.96 eV, and without phonons nothing is absorbed between the two.", "The transition across r²SCAN+rVV10's least direct gap is weak: its Kane energy 2|p|²/m is 0.03 eV, as a mean over polarisations. No transition at that point up to 3.0 eV higher has a mean Kane energy of 1 eV. But absorption is strong just above that gap, so the transition across the least direct gap doesn't describe the edge.", "Some polarisation reaches 1 per μm at 1.04 eV, and at 1.63 eV all of them do, a spread of 0.59 eV. The first polarisation lies nearly perpendicular to the ab plane and the last at 29° from c, 21° apart. In between, the strongest absorption falls back to 0.16 per μm, at 1.35 eV.", "Up to 8 eV, the mean ε₂, smoothed by 0.1 eV, has peaks of 4.1 at 1.1 eV, 1.9 at 1.6 eV and 2.6 at 5.2 eV.", "Light of 589 nm lies above the direct gap, so the index there is the real part of a complex one, which we haven't tested and which can change fast with the wavelength. The mean index rises by 0.2898 from 656 to 486 nm, for an Abbe number of 3.2, which doesn't count, since the crystal absorbs at or near those wavelengths.", "Sunlight (AM1.5G) offers 50.3 mA/cm² above the band gap of 0.96 eV, of which a film 500 nm thick on a mirror, with no reflection at its front, absorbs 38.2 by direct transitions. With only the radiative loss of a perfect absorber with that gap, a film's efficiency would be 23.5%. That is as uncertain as the absorption near the edge.", "The shift exceeds the gap that it corrects, so the strength of the absorption near the edge is uncertain. Where that absorption is strong, the index is uncertain too, even at long wavelengths. In a magnet one shift for all transitions is crude, and those within an ion's own shell, which colour many such crystals, are missing. If p, d or f levels of Tl form a band edge, spin–orbit coupling mixes them, which can brighten a weak or forbidden transition, though not one that parity forbids, and can shrink the spread between polarisations."]}, "run_times": {"this_property": ["HSE06 single point with band energies, 2 runs (24 atoms, 18 k-points, bands at 6 k-points, spin-polarised): 85 to 95 s each on 32 vCPUs (Intel Xeon).", "PBEsol+U single point, 2 runs (24 atoms, 6 k-points, spin-polarised): 22 to 26 s each on 4 vCPUs (Intel Xeon).", "PBEsol+U search for the lowest filling of the orbitals (24 atoms, 6 k-points, spin-polarised, light settings): 26 s on 4 vCPUs (Intel Xeon).", "r²SCAN+rVV10 single point with independent-particle optics (24 atoms, 72 k-points, 241 bands, k·p interpolation between the k-points, spin-polarised): 3.7 min on 16 vCPUs (Intel Xeon).", "r²SCAN+rVV10 single point with independent-particle optics (24 atoms, 72 k-points, 1 k-point for the optics, 41 empty bands, spin-polarised): 90 s on 16 vCPUs (Intel Xeon).", "Together these used 3.1 vCPU-hours."]}}